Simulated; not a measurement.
{"formula": "CsTeSe3", "space_group": "P2_1/c", "property": "electric field gradients and quadrupole couplings", "method": {"name": "r²SCAN+rVV10", "program": "dft", "known_error": "In our tests on 74 crystals, 83 quadrupole couplings of various elements lay typically 10% from the measured ones, and within 25% four times in five, though small ones can be far off."}, "notes": ["The gradients are for atoms at rest. Vzz is the tensor's principal value of largest size. A coupling is the size of eQVzz/h, for the isotope's tabulated quadrupole moment Q (Stone, IAEA, INDC(NDS)-0833, 2021). A site's number counts its element's sites in the structure's order.", "Spin–orbit coupling is left out, which can move the gradients at and beside Te. In our tests it moved some heavy elements' by next to nothing, and Bi's in Bi₂Se₃ by over half.", "The remaining notes are on the crystal's structure and ground state.", "Without spin–orbit coupling, a narrow gap in r²SCAN+rVV10 of a compound of Sb, Te, Hg or Tl can be too wide as well as too narrow."], "caution": "Some of these results are doubtful; see the notes after them.", "structure": {"cell": {"a": 7.44, "b": 6.756, "c": 13.426, "beta": 95.66}, "sites": [["Cs", "4e", 0.1384, 0.1104, 0.3568], ["Te", "4e", 0.3762, 0.5663, 0.6246], ["Se", "4e", 0.1151, 0.5975, 0.4678], ["Se", "4e", 0.3469, 0.0059, 0.7095], ["Se", "4e", 0.4528, 0.1982, 0.5798]], "relaxed_in": "r²SCAN+rVV10", "starting_structure": "a calculated one from the Materials Project"}, "values": {"sites": {"Cs": {"Vzz_1e21_V_per_m2": 2.59, "asymmetry": 0.11, "Vzz_axis": "at 75° to its shortest bond (to Se)", "isotope": "133Cs", "quadrupole_coupling_size_MHz": 0.215, "highest_NQR_line_MHz": 0.046}, "Te": {"Vzz_1e21_V_per_m2": -99.9, "asymmetry": 0.09}, "Se1": {"Vzz_1e21_V_per_m2": -47.3, "asymmetry": 0.99}, "Se2": {"Vzz_1e21_V_per_m2": 44.5, "asymmetry": 0.53}, "Se3": {"Vzz_1e21_V_per_m2": -52.0, "asymmetry": 0.64}}}, "ground_state": {"method": "r²SCAN+rVV10", "program": "dft", "energy_above_hull_meV_per_atom": 0, "magnetic_order": "none"}, "notes_on_the_results": {"notes": ["Among the atoms of Cs, Vzz lies along 2 different directions.", "Where the asymmetry is near 1, Vzz's sign and axis say little."]}, "run_times": {"this_property": ["r²SCAN+rVV10 single point with electric field gradients (20 atoms, 60 k-points): 22 s on 16 vCPUs (AMD EPYC)."]}}